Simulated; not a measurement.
{"material": "amorphous Al₀.₆Sc₀.₄O₁.₅ on GaSb", "family": "amorphous insulators on silicon, germanium and other cubic channels", "design": {"channel": "GaSb", "host": "Al", "guest": "Sc", "share": 0.4, "nitrogen": 0}, "what": "one periodic stack of amorphous Al₀.₆Sc₀.₄O₁.₅ and GaSb(001), with two interfaces", "formula": "Al42Ga48Sc28O117Sb40", "method": "A stack is periodic, with two abrupt interfaces on GaSb(001), and has no native oxide, interlayer, hydrogen or fixed charge. Both of the channel's faces end in Ga. The insulator has just enough extra anions to take the electrons of the faces' cut bonds. The insulator was melted and quenched between the faces by the learned potential PET-MAD, with every mass set to 25 u, under restraints that keep the channel whole, its back bonds free of anions, the anions apart and the film unpolarised. Then r²SCAN relaxed it for up to about eight steps at one k-point, with the channel's inner planes held, and lined up the two sides by the potentials at their atoms. The insulator's edges are medians over 6 cells of the glass alone, which PET-MAD quenched and r²SCAN relaxed. They are from PBE0 with 1/ε∞ of exact exchange, in one snapshot of PET-MAD's zero-point and 300 K vibrations. The channel's edges are HSE06's at r²SCAN's lattice, with the valence edge raised as spin–orbit coupling raises r²SCAN's. The code is our DFT code, but for the channel's lattice and spin–orbit shift and the glass's ε∞, which are VASP's.", "check_against_measurements": {"summary": "This method failed its check, against internal photoemission from one group on 12 channels and photoemission from seven groups on silicon. Between channels, a change in the insulator's conduction edge over the channel's valence edge was 0.68 eV off (root mean square), where 0.5 was allowed and predicting no change gives 0.70. A change of insulator was 0.69 eV off for electrons, against 0.64, and 0.87 for holes, against 0.92. Without silica, both were about twice as far off as predicting no change. Against internal photoemission, the conduction edges of insulators other than silica lay 0.5 eV too low on silicon, on average, and 0.5 eV too high on germanium. Barriers for holes were 0.7 eV too high on average, and Al₂O₃'s and HfO₂'s on silicon 0.9 to 2.3 eV too high. Nine of the alloy channels weren't compared, SiGe among them. The channel's gap, which the barrier for electrons subtracts, is unchecked, as are the density, the permittivity and the bonds.", "properties": {}}, "caveats": ["The potential feels no long-range field, and it sets where the ions near the interface end up, and so the interface's dipole. Melting eight pairs again in r²SCAN moved their mean barriers by up to 0.7 eV, and the standard errors leave that out.", "A stack has a gap if r²SCAN gives it over 0.3 eV at its one k-point. The others are averaged in, and the mean is unsound if they are the majority.", "By our own rule, a cell is partly crystallised if its cations' strongest Bragg peak is over half a perfect crystal's. Glassy ones have 0.15 to 0.4 of it, and some lie between.", "The hybrid's gaps of these glasses can miss those of real films by about 2 eV either way. Silica's is 9.9 eV against a measured 8.9 (Afanas'ev and Stesmans, 2000)."], "against_photoemission": "This very pair wasn't compared. In the check's Al₂O₃ on GaSb, the insulator's conduction edge over the channel's valence edge is within 0.1 eV of one group's measured value, and the barrier for holes is 1.14 eV above what follows from that group's gap of the insulator. This design may miss by another amount.", "this_stack": {"electron_barrier_ev": 1.823, "hole_barrier_ev": 4.179, "r2scan_gap_at_one_k_point_ev": 1.01}, "mean_of_all_stacks": {"electron_barrier_ev": 2.266, "hole_barrier_ev": 3.733, "percent_with_a_gap": 100.0}, "partly_crystallised": false, "strongest_bragg_peak_of_the_cations": 0.132, "mean_atom_of_the_channel_faces": {"bonds_to_insulator_anions": 2.062, "bonds_to_insulator_cations": 0.375, "bonds_along_the_face": 0.0, "share_with_under_four_bonds": 0.062}, "largest_force_left_ev_angstrom": 0.149, "quench_ps": 14.1, "structure_from_learned_potential": {"lattice_angstrom": [[12.272, 0.0, 0.0], [0.0, 12.272, 0.0], [0.0, 0.0, 32.971]], "sites_fractional": [["Ga", 0.0185, 0.9544, 0.4664], ["Ga", 0.2589, 0.2567, 0.4753], ["Ga", 0.9839, 0.4979, 0.4569], ["Ga", 0.2953, 0.7613, 0.4778], ["Ga", 0.4868, 0.9571, 0.4739], ["Ga", 0.7859, 0.2677, 0.4618], ["Ga", 0.4604, 0.4557, 0.4599], ["Ga", 0.7957, 0.7788, 0.465], ["Sb", 0.1329, 0.3732, 0.4221], ["Sb", 0.3787, 0.1186, 0.4269], ["Sb", 0.1492, 0.8588, 0.4166], ["Sb", 0.3716, 0.6218, 0.4206], ["Sb", 0.6239, 0.3627, 0.4188], ["Sb", 0.8897, 0.1086, 0.4242], ["Sb", 0.6321, 0.8748, 0.4205], ["Sb", 0.8695, 0.6304, 0.4137], ["Ga", 0.0025, 0.2478, 0.3751], ["Ga", 0.255, 0.0054, 0.3745], ["Ga", 0.0053, 0.7553, 0.3716], ["Ga", 0.2461, 0.4997, 0.3726], ["Ga", 0.4931, 0.24, 0.3742], ["Ga", 0.7509, 0.0024, 0.3736], ["Ga", 0.5047, 0.7493, 0.3738], ["Ga", 0.7426, 0.4957, 0.3719], ["Sb", 0.125, 0.125, 0.3257], ["Sb", 0.375, 0.375, 0.3257], ["Sb", 0.125, 0.625, 0.3257], ["Sb", 0.375, 0.875, 0.3257], ["Sb", 0.625, 0.125, 0.3257], ["Sb", 0.875, 0.375, 0.3257], ["Sb", 0.625, 0.625, 0.3257], ["Sb", 0.875, 0.875, 0.3257], ["Ga", 0.0, 0.0, 0.2792], ["Ga", 0.25, 0.25, 0.2792], ["Ga", 0.0, 0.5, 0.2792], ["Ga", 0.25, 0.75, 0.2792], ["Ga", 0.5, 0.0, 0.2792], ["Ga", 0.75, 0.25, 0.2792], ["Ga", 0.5, 0.5, 0.2792], ["Ga", 0.75, 0.75, 0.2792], ["Sb", 0.125, 0.375, 0.2326], ["Sb", 0.375, 0.125, 0.2326], ["Sb", 0.125, 0.875, 0.2326], ["Sb", 0.375, 0.625, 0.2326], ["Sb", 0.625, 0.375, 0.2326], ["Sb", 0.875, 0.125, 0.2326], ["Sb", 0.625, 0.875, 0.2326], ["Sb", 0.875, 0.625, 0.2326], ["Ga", 0.0, 0.25, 0.1861], ["Ga", 0.25, 0.0, 0.1861], ["Ga", 0.0, 0.75, 0.1861], ["Ga", 0.25, 0.5, 0.1861], ["Ga", 0.5, 0.25, 0.1861], ["Ga", 0.75, 0.0, 0.1861], ["Ga", 0.5, 0.75, 0.1861], ["Ga", 0.75, 0.5, 0.1861], ["Sb", 0.125, 0.125, 0.1396], ["Sb", 0.375, 0.375, 0.1396], ["Sb", 0.125, 0.625, 0.1396], ["Sb", 0.375, 0.875, 0.1396], ["Sb", 0.625, 0.125, 0.1396], ["Sb", 0.875, 0.375, 0.1396], ["Sb", 0.625, 0.625, 0.1396], ["Sb", 0.875, 0.875, 0.1396], ["Ga", 0.0019, 0.9983, 0.0926], ["Ga", 0.2609, 0.2455, 0.0934], ["Ga", 0.9892, 0.5066, 0.0919], ["Ga", 0.2469, 0.7566, 0.0917], ["Ga", 0.4977, 0.0023, 0.0903], ["Ga", 0.7502, 0.2523, 0.0936], ["Ga", 0.4982, 0.5021, 0.0904], ["Ga", 0.747, 0.7491, 0.0901], ["Sb", 0.1351, 0.3839, 0.0553], ["Sb", 0.3868, 0.1379, 0.0391], ["Sb", 0.1195, 0.8773, 0.0409], ["Sb", 0.3745, 0.6415, 0.0431], ["Sb", 0.623, 0.3677, 0.0461], ["Sb", 0.8902, 0.1393, 0.0493], ["Sb", 0.6256, 0.8787, 0.0441], ["Sb", 0.8644, 0.6238, 0.0385], ["Ga", 0.0331, 0.2576, 0.0049], ["Ga", 0.212, 0.0536, 0.0032], ["Ga", 0.0045, 0.7349, 0.992], ["Ga", 0.2088, 0.5425, 0.0083], ["Ga", 0.5471, 0.2339, 0.9862], ["Ga", 0.7603, 0.0183, 0.007], ["Ga", 0.4666, 0.7945, 0.9953], ["Ga", 0.7337, 0.487, 0.9928], ["Sc", 0.4301, 0.4274, 0.628], ["O", 0.1233, 0.0425, 0.6575], ["Sc", 0.3082, 0.3657, 0.9262], ["Sc", 0.1194, 0.6605, 0.7079], ["Sc", 0.3084, 0.0101, 0.6131], ["Al", 0.3848, 0.0889, 0.8371], ["Al", 0.7081, 0.5103, 0.749], ["O", 0.6127, 0.9932, 0.6613], ["O", 0.9985, 0.4511, 0.7338], ["Al", 0.1513, 0.5327, 0.6144], ["O", 0.943, 0.4535, 0.9003], ["O", 0.8533, 0.4389, 0.6627], ["O", 0.9183, 0.4117, 0.5548], ["O", 0.8757, 0.3963, 0.4719], ["Sc", 0.9461, 0.9436, 0.5619], ["O", 0.4083, 0.4649, 0.6902], ["O", 0.0548, 0.8213, 0.8389], ["O", 0.2481, 0.3408, 0.8195], ["O", 0.2354, 0.4633, 0.9624], ["O", 0.4587, 0.0375, 0.5971], ["Al", 0.0447, 0.1331, 0.7605], ["O", 0.116, 0.1993, 0.8012], ["Al", 0.5973, 0.0013, 0.6063], ["Al", 0.6905, 0.9088, 0.5373], ["Al", 0.8792, 0.9561, 0.6797], ["O", 0.8011, 0.9825, 0.9526], ["O", 0.1717, 0.1386, 0.7336], ["O", 0.6096, 0.5184, 0.7898], ["Al", 0.8874, 0.3482, 0.931], ["O", 0.9506, 0.6533, 0.6848], ["O", 0.7555, 0.2842, 0.5188], ["Sc", 0.0895, 0.4936, 0.9301], ["Sc", 0.2806, 0.6268, 0.8678], ["O", 0.3642, 0.6965, 0.5309], ["Al", 0.4404, 0.3878, 0.5408], ["Al", 0.6326, 0.6558, 0.6191], ["O", 0.1578, 0.3818, 0.8931], ["O", 0.5172, 0.7469, 0.9436], ["O", 0.2281, 0.2623, 0.6626], ["Al", 0.4683, 0.6062, 0.5441], ["O", 0.3609, 0.4742, 0.8803], ["O", 0.3399, 0.0595, 0.6684], ["Al", 0.6417, 0.7385, 0.7583], ["Al", 0.4843, 0.59, 0.7894], ["Al", 0.2542, 0.7448, 0.5595], ["O", 0.399, 0.4757, 0.7854], ["Al", 0.546, 0.7272, 0.8514], ["Sc", 0.9181, 0.7172, 0.6175], ["O", 0.6659, 0.1273, 0.9843], ["O", 0.9571, 0.6234, 0.8356], ["O", 0.7082, 0.0902, 0.8839], ["O", 0.215, 0.6577, 0.6006], ["Al", 0.6434, 0.681, 0.9343], ["O", 0.7865, 0.5174, 0.8462], ["O", 0.9954, 0.3799, 0.8198], ["O", 0.7977, 0.8384, 0.6771], ["O", 0.9439, 0.8179, 0.4823], ["Al", 0.8299, 0.8481, 0.9299], ["O", 0.0058, 0.0913, 0.58], ["O", 0.815, 0.976, 0.5363], ["Al", 0.1248, 0.305, 0.8478], ["Al", 0.6567, 0.8616, 0.6786], ["O", 0.9723, 0.8059, 0.9416], ["O", 0.3581, 0.8919, 0.4859], ["O", 0.6095, 0.9416, 0.9202], ["O", 0.1425, 0.9655, 0.9029], ["O", 0.5029, 0.8534, 0.8672], ["O", 0.3985, 0.9036, 0.967], ["O", 0.5353, 0.2861, 0.645], ["O", 0.1875, 0.6128, 0.8169], ["Sc", 0.1062, 0.0448, 0.8377], ["O", 0.0436, 0.7065, 0.7576], ["Al", 0.6117, 0.4165, 0.9281], ["O", 0.3635, 0.1559, 0.7892], ["Al", 0.0212, 0.5075, 0.5535], ["Sc", 0.8432, 0.1501, 0.8617], ["O", 0.1, 0.5152, 0.6667], ["O", 0.7464, 0.6476, 0.7408], ["O", 0.5824, 0.9757, 0.5143], ["O", 0.5402, 0.2919, 0.8049], ["O", 0.5543, 0.3025, 0.5534], ["O", 0.2792, 0.8491, 0.5973], ["O", 0.9098, 0.0995, 0.6649], ["Sc", 0.4782, 0.3884, 0.7366], ["O", 0.4811, 0.2342, 0.7274], ["O", 0.5996, 0.7374, 0.6617], ["O", 0.0665, 0.9913, 0.518], ["O", 0.8059, 0.0299, 0.7228], ["O", 0.6481, 0.6694, 0.8811], ["O", 0.8535, 0.7855, 0.7906], ["Al", 0.4065, 0.1447, 0.9174], ["Sc", 0.4083, 0.3692, 0.839], ["O", 0.5145, 0.6716, 0.7464], ["O", 0.266, 0.4488, 0.6306], ["O", 0.988, 0.3609, 0.9684], ["Al", 0.6672, 0.0634, 0.9353], ["O", 0.507, 0.5045, 0.5093], ["Sc", 0.097, 0.7901, 0.8974], ["O", 0.1617, 0.2145, 0.5138], ["O", 0.5883, 0.3795, 0.8768], ["O", 0.5478, 0.1569, 0.9252], ["O", 0.9671, 0.7728, 0.5628], ["O", 0.0322, 0.2681, 0.6255], ["O", 0.0059, 0.5807, 0.6001], ["Sc", 0.6819, 0.3803, 0.6582], ["O", 0.9653, 0.8962, 0.6308], ["O", 0.6392, 0.7555, 0.8111], ["Sc", 0.6886, 0.4051, 0.8252], ["O", 0.6018, 0.086, 0.7487], ["Sc", 0.5786, 0.15, 0.6895], ["O", 0.7562, 0.7461, 0.9529], ["O", 0.3884, 0.0101, 0.8987], ["Al", 0.0757, 0.9051, 0.6667], ["Al", 0.6857, 0.25, 0.5639], ["O", 0.7691, 0.6657, 0.5998], ["Al", 0.9317, 0.3665, 0.7675], ["O", 0.6236, 0.4485, 0.713], ["Al", 0.1194, 0.108, 0.5445], ["Al", 0.5086, 0.1683, 0.7764], ["Sc", 0.2061, 0.2988, 0.6018], ["O", 0.9552, 0.0286, 0.8681], ["O", 0.3652, 0.3065, 0.5823], ["Al", 0.8395, 0.1646, 0.7066], ["Sc", 0.2359, 0.4209, 0.6898], ["O", 0.581, 0.5288, 0.639], ["O", 0.7278, 0.7735, 0.5161], ["O", 0.2184, 0.1232, 0.5847], ["O", 0.0984, 0.1324, 0.9781], ["Sc", 0.9033, 0.9119, 0.8229], ["O", 0.5039, 0.3541, 0.9547], ["O", 0.6505, 0.8667, 0.7349], ["Sc", 0.5953, 0.2088, 0.8627], ["O", 0.4371, 0.652, 0.8333], ["O", 0.9044, 0.2143, 0.9118], ["O", 0.9874, 0.8966, 0.7089], ["O", 0.7518, 0.9888, 0.8087], ["Sc", 0.8938, 0.7558, 0.7315], ["Al", 0.2697, 0.751, 0.6372], ["O", 0.4027, 0.2139, 0.8685], ["O", 0.6343, 0.5458, 0.9533], ["Al", 0.2258, 0.131, 0.6837], ["O", 0.8081, 0.8424, 0.874], ["O", 0.3695, 0.3557, 0.4935], ["O", 0.6573, 0.8856, 0.5884], ["O", 0.3146, 0.2124, 0.9465], ["O", 0.0048, 0.0197, 0.7887], ["O", 0.2683, 0.0034, 0.836], ["O", 0.1662, 0.7562, 0.5175], ["Sc", 0.2323, 0.4829, 0.7803], ["Al", 0.9273, 0.4893, 0.8494], ["Al", 0.7039, 0.9909, 0.758], ["O", 0.796, 0.413, 0.7708], ["Al", 0.0207, 0.1264, 0.6307], ["O", 0.1346, 0.4383, 0.5727], ["Sc", 0.4914, 0.6191, 0.6867], ["O", 0.7505, 0.5411, 0.5236], ["Al", 0.244, 0.2297, 0.7738], ["Al", 0.0631, 0.694, 0.8108], ["O", 0.7513, 0.3231, 0.6038], ["Sc", 0.7873, 0.6899, 0.8403], ["O", 0.5298, 0.0745, 0.8285], ["Al", 0.2733, 0.9332, 0.8833], ["O", 0.3731, 0.6933, 0.6631], ["O", 0.6437, 0.1315, 0.5892], ["Sc", 0.4846, 0.1995, 0.5946], ["O", 0.114, 0.1779, 0.8756], ["Sc", 0.9062, 0.362, 0.612], ["Sc", 0.0397, 0.1023, 0.9191], ["O", 0.582, 0.6637, 0.5682], ["O", 0.1645, 0.793, 0.6703], ["O", 0.4219, 0.5025, 0.5756], ["O", 0.7514, 0.3796, 0.9468], ["Sc", 0.6439, 0.9466, 0.8567], ["O", 0.2688, 0.7916, 0.8856], ["O", 0.9339, 0.223, 0.7445], ["O", 0.0135, 0.5845, 0.5083], ["O", 0.2641, 0.3445, 0.7429], ["Al", 0.0226, 0.7317, 0.5157], ["Al", 0.813, 0.4194, 0.5195], ["O", 0.136, 0.6294, 0.8991], ["Al", 0.9621, 0.5062, 0.6866], ["O", 0.723, 0.2341, 0.6905], ["Al", 0.479, 0.884, 0.9213], ["Al", 0.7175, 0.6581, 0.5474], ["O", 0.2282, 0.5609, 0.729], ["O", 0.0925, 0.614, 0.9825], ["O", 0.7453, 0.2578, 0.8379]]}, "structure_after_r2scan": {"lattice_angstrom": [[12.272, 0.0, 0.0], [0.0, 12.272, 0.0], [0.0, 0.0, 32.971]], "sites_fractional": [["Ga", 0.0169, 0.95, 0.4673], ["Ga", 0.2581, 0.2538, 0.4756], ["Ga", 0.9822, 0.4937, 0.4554], ["Ga", 0.2931, 0.7595, 0.4769], ["Ga", 0.4887, 0.9546, 0.4727], ["Ga", 0.783, 0.2645, 0.4605], ["Ga", 0.4625, 0.4524, 0.46], ["Ga", 0.7952, 0.7747, 0.4654], ["Sb", 0.1332, 0.3707, 0.4224], ["Sb", 0.3791, 0.1162, 0.4277], ["Sb", 0.1495, 0.8576, 0.4169], ["Sb", 0.3725, 0.6179, 0.4215], ["Sb", 0.6228, 0.3601, 0.4182], ["Sb", 0.8907, 0.1059, 0.425], ["Sb", 0.6346, 0.8728, 0.4204], ["Sb", 0.8701, 0.6292, 0.4132], ["Ga", 0.0021, 0.2461, 0.3752], ["Ga", 0.2551, 0.0053, 0.3743], ["Ga", 0.0056, 0.7551, 0.3713], ["Ga", 0.2463, 0.4993, 0.3727], ["Ga", 0.4913, 0.2382, 0.3737], ["Ga", 0.7519, 0.0026, 0.3734], ["Ga", 0.5044, 0.7471, 0.3742], ["Ga", 0.7415, 0.495, 0.3719], ["Sb", 0.125, 0.125, 0.3257], ["Sb", 0.375, 0.375, 0.3257], ["Sb", 0.125, 0.625, 0.3257], ["Sb", 0.375, 0.875, 0.3257], ["Sb", 0.625, 0.125, 0.3257], ["Sb", 0.875, 0.375, 0.3257], ["Sb", 0.625, 0.625, 0.3257], ["Sb", 0.875, 0.875, 0.3257], ["Ga", 0.0, 0.0, 0.2792], ["Ga", 0.25, 0.25, 0.2792], ["Ga", 0.0, 0.5, 0.2792], ["Ga", 0.25, 0.75, 0.2792], ["Ga", 0.5, 0.0, 0.2792], ["Ga", 0.75, 0.25, 0.2792], ["Ga", 0.5, 0.5, 0.2792], ["Ga", 0.75, 0.75, 0.2792], ["Sb", 0.125, 0.375, 0.2326], ["Sb", 0.375, 0.125, 0.2326], ["Sb", 0.125, 0.875, 0.2326], ["Sb", 0.375, 0.625, 0.2326], ["Sb", 0.625, 0.375, 0.2326], ["Sb", 0.875, 0.125, 0.2326], ["Sb", 0.625, 0.875, 0.2326], ["Sb", 0.875, 0.625, 0.2326], ["Ga", 0.0, 0.25, 0.1861], ["Ga", 0.25, 0.0, 0.1861], ["Ga", 0.0, 0.75, 0.1861], ["Ga", 0.25, 0.5, 0.1861], ["Ga", 0.5, 0.25, 0.1861], ["Ga", 0.75, 0.0, 0.1861], ["Ga", 0.5, 0.75, 0.1861], ["Ga", 0.75, 0.5, 0.1861], ["Sb", 0.125, 0.125, 0.1396], ["Sb", 0.375, 0.375, 0.1396], ["Sb", 0.125, 0.625, 0.1396], ["Sb", 0.375, 0.875, 0.1396], ["Sb", 0.625, 0.125, 0.1396], ["Sb", 0.875, 0.375, 0.1396], ["Sb", 0.625, 0.625, 0.1396], ["Sb", 0.875, 0.875, 0.1396], ["Ga", 0.0059, 0.9942, 0.0907], ["Ga", 0.2584, 0.2473, 0.0945], ["Ga", 0.9884, 0.5066, 0.0922], ["Ga", 0.2419, 0.7615, 0.0897], ["Ga", 0.5012, 0.9962, 0.0917], ["Ga", 0.7522, 0.2505, 0.0951], ["Ga", 0.4938, 0.5056, 0.0914], ["Ga", 0.747, 0.7474, 0.0903], ["Sb", 0.1308, 0.3807, 0.0545], ["Sb", 0.3858, 0.1336, 0.0433], ["Sb", 0.1273, 0.8873, 0.0352], ["Sb", 0.3678, 0.6378, 0.042], ["Sb", 0.6247, 0.3713, 0.0497], ["Sb", 0.8839, 0.1346, 0.0489], ["Sb", 0.6216, 0.8721, 0.0431], ["Sb", 0.8617, 0.6204, 0.0378], ["Ga", 0.0197, 0.2584, 0.0055], ["Ga", 0.2276, 0.0933, 0.9906], ["Ga", 0.0043, 0.7359, 0.9937], ["Ga", 0.2038, 0.5363, 0.0065], ["Ga", 0.5427, 0.2318, 0.9973], ["Ga", 0.7499, 0.0164, 0.0068], ["Ga", 0.4597, 0.7902, 0.995], ["Ga", 0.7268, 0.4836, 0.9933], ["Sc", 0.4266, 0.4218, 0.6291], ["O", 0.1099, 0.0392, 0.6578], ["Sc", 0.2766, 0.3487, 0.9222], ["Sc", 0.1123, 0.6572, 0.7087], ["Sc", 0.308, 0.0029, 0.6139], ["Al", 0.3675, 0.0829, 0.8379], ["Al", 0.7005, 0.5016, 0.749], ["O", 0.6086, 0.9894, 0.6617], ["O", 0.9885, 0.4476, 0.7362], ["Al", 0.1456, 0.5236, 0.6148], ["O", 0.9255, 0.4488, 0.9007], ["O", 0.8475, 0.4329, 0.6642], ["O", 0.9228, 0.3979, 0.5511], ["O", 0.87, 0.3953, 0.4694], ["Sc", 0.9445, 0.9363, 0.5622], ["O", 0.4041, 0.4562, 0.6925], ["O", 0.039, 0.8122, 0.8397], ["O", 0.228, 0.333, 0.8199], ["O", 0.2211, 0.4514, 0.96], ["O", 0.4595, 0.0355, 0.5993], ["Al", 0.03, 0.1228, 0.7603], ["O", 0.0981, 0.1896, 0.8015], ["Al", 0.5998, 0.0014, 0.6066], ["Al", 0.6919, 0.9072, 0.5363], ["Al", 0.8671, 0.9499, 0.6804], ["O", 0.7903, 0.9772, 0.9525], ["O", 0.1575, 0.1296, 0.7338], ["O", 0.5909, 0.5009, 0.7865], ["Al", 0.8759, 0.3428, 0.9323], ["O", 0.9452, 0.647, 0.6849], ["O", 0.7525, 0.2819, 0.5175], ["Sc", 0.0713, 0.4896, 0.9318], ["Sc", 0.265, 0.6177, 0.8685], ["O", 0.3621, 0.692, 0.5318], ["Al", 0.4385, 0.3859, 0.5407], ["Al", 0.6278, 0.6497, 0.6203], ["O", 0.1345, 0.3712, 0.8929], ["O", 0.5048, 0.7371, 0.9428], ["O", 0.2233, 0.2544, 0.6622], ["Al", 0.4661, 0.6024, 0.545], ["O", 0.3396, 0.4586, 0.8805], ["O", 0.3277, 0.0485, 0.6699], ["Al", 0.6292, 0.7294, 0.7582], ["Al", 0.4687, 0.5803, 0.7895], ["Al", 0.2505, 0.7381, 0.5595], ["O", 0.3819, 0.4662, 0.7854], ["Al", 0.535, 0.715, 0.852], ["Sc", 0.9169, 0.7071, 0.6176], ["O", 0.6506, 0.1208, 0.9836], ["O", 0.9435, 0.6134, 0.8347], ["O", 0.7025, 0.0801, 0.8828], ["O", 0.2015, 0.6528, 0.6004], ["Al", 0.6305, 0.6691, 0.9347], ["O", 0.7713, 0.5101, 0.845], ["O", 0.9784, 0.3687, 0.8209], ["O", 0.787, 0.8317, 0.6793], ["O", 0.9443, 0.8118, 0.4819], ["Al", 0.8165, 0.8406, 0.9309], ["O", 0.0036, 0.0849, 0.5804], ["O", 0.8191, 0.9692, 0.5328], ["Al", 0.1037, 0.2949, 0.8471], ["Al", 0.6463, 0.8562, 0.6794], ["O", 0.9596, 0.7992, 0.9416], ["O", 0.3611, 0.8873, 0.4847], ["O", 0.6016, 0.9324, 0.92], ["O", 0.1283, 0.9579, 0.9023], ["O", 0.4955, 0.8433, 0.8666], ["O", 0.397, 0.9017, 0.9664], ["O", 0.5291, 0.2799, 0.6445], ["O", 0.1741, 0.6065, 0.817], ["Sc", 0.0905, 0.0354, 0.8384], ["O", 0.034, 0.7024, 0.7579], ["Al", 0.6014, 0.4001, 0.9312], ["O", 0.3463, 0.1539, 0.79], ["Al", 0.022, 0.4973, 0.5515], ["Sc", 0.8348, 0.1475, 0.8622], ["O", 0.093, 0.5068, 0.667], ["O", 0.7336, 0.6394, 0.7403], ["O", 0.5833, 0.9734, 0.5135], ["O", 0.5254, 0.2859, 0.8052], ["O", 0.5531, 0.3014, 0.553], ["O", 0.2762, 0.842, 0.5977], ["O", 0.8972, 0.0927, 0.6646], ["Sc", 0.4829, 0.3849, 0.7398], ["O", 0.4697, 0.2314, 0.7283], ["O", 0.588, 0.7335, 0.6615], ["O", 0.0668, 0.9842, 0.5189], ["O", 0.7925, 0.0239, 0.7231], ["O", 0.6374, 0.6581, 0.8815], ["O", 0.8405, 0.7765, 0.7903], ["Al", 0.3991, 0.131, 0.9179], ["Sc", 0.3884, 0.3576, 0.838], ["O", 0.501, 0.6627, 0.7468], ["O", 0.262, 0.4426, 0.631], ["O", 0.975, 0.3643, 0.9696], ["Al", 0.6559, 0.057, 0.9345], ["O", 0.5056, 0.5021, 0.5098], ["Sc", 0.0824, 0.7823, 0.8982], ["O", 0.1645, 0.2078, 0.5149], ["O", 0.579, 0.3676, 0.879], ["O", 0.539, 0.1418, 0.9188], ["O", 0.9676, 0.7631, 0.563], ["O", 0.0232, 0.2653, 0.6252], ["O", 0.9945, 0.5608, 0.6], ["Sc", 0.6797, 0.3721, 0.6581], ["O", 0.9554, 0.8874, 0.6308], ["O", 0.6278, 0.7384, 0.8111], ["Sc", 0.6722, 0.3958, 0.8262], ["O", 0.5861, 0.0793, 0.7487], ["Sc", 0.5653, 0.1459, 0.6901], ["O", 0.7426, 0.7369, 0.9527], ["O", 0.3768, 0.9992, 0.8969], ["Al", 0.0645, 0.9013, 0.667], ["Al", 0.6853, 0.2507, 0.5633], ["O", 0.7653, 0.6613, 0.6016], ["Al", 0.9197, 0.358, 0.7679], ["O", 0.6221, 0.4378, 0.7119], ["Al", 0.1181, 0.1014, 0.5452], ["Al", 0.4926, 0.1606, 0.7771], ["Sc", 0.2041, 0.2912, 0.6014], ["O", 0.9396, 0.0204, 0.8681], ["O", 0.3628, 0.3021, 0.5817], ["Al", 0.8274, 0.1575, 0.7065], ["Sc", 0.2314, 0.415, 0.6904], ["O", 0.573, 0.5246, 0.64], ["O", 0.7262, 0.7692, 0.5165], ["O", 0.2175, 0.1153, 0.5855], ["O", 0.087, 0.1421, 0.9751], ["Sc", 0.8884, 0.9041, 0.823], ["O", 0.5, 0.3297, 0.958], ["O", 0.6352, 0.859, 0.7352], ["Sc", 0.5846, 0.1982, 0.8624], ["O", 0.4256, 0.6392, 0.8345], ["O", 0.8931, 0.2089, 0.9132], ["O", 0.9767, 0.8923, 0.7091], ["O", 0.7359, 0.9765, 0.808], ["Sc", 0.8836, 0.7496, 0.7317], ["Al", 0.258, 0.7451, 0.6372], ["O", 0.378, 0.2075, 0.8709], ["O", 0.621, 0.5341, 0.9544], ["Al", 0.2143, 0.1237, 0.684], ["O", 0.7933, 0.8352, 0.8743], ["O", 0.3702, 0.3524, 0.4931], ["O", 0.6629, 0.8886, 0.5879], ["O", 0.2953, 0.1812, 0.9481], ["O", 0.9891, 0.0109, 0.7891], ["O", 0.2528, 0.9951, 0.8357], ["O", 0.1651, 0.7524, 0.5168], ["Sc", 0.2138, 0.475, 0.78], ["Al", 0.9116, 0.4808, 0.8495], ["Al", 0.6886, 0.9838, 0.7577], ["O", 0.785, 0.4042, 0.7716], ["Al", 0.0087, 0.124, 0.631], ["O", 0.1356, 0.4316, 0.572], ["Sc", 0.4795, 0.6136, 0.687], ["O", 0.7557, 0.5387, 0.5257], ["Al", 0.2244, 0.2225, 0.7743], ["Al", 0.0496, 0.6863, 0.8112], ["O", 0.751, 0.3268, 0.6023], ["Sc", 0.7752, 0.6808, 0.8407], ["O", 0.5117, 0.0717, 0.8274], ["Al", 0.2593, 0.9244, 0.883], ["O", 0.3572, 0.6812, 0.6635], ["O", 0.6442, 0.1312, 0.5884], ["Sc", 0.4832, 0.1964, 0.5929], ["O", 0.0966, 0.169, 0.8756], ["Sc", 0.9063, 0.3702, 0.611], ["Sc", 0.0235, 0.0927, 0.9201], ["O", 0.5805, 0.6591, 0.5691], ["O", 0.1534, 0.7891, 0.67], ["O", 0.4194, 0.4981, 0.5763], ["O", 0.7417, 0.3709, 0.9492], ["Sc", 0.6375, 0.9349, 0.8578], ["O", 0.2549, 0.783, 0.8857], ["O", 0.9218, 0.216, 0.7442], ["O", 0.0147, 0.5785, 0.5074], ["O", 0.2314, 0.3378, 0.7435], ["Al", 0.022, 0.7253, 0.5152], ["Al", 0.8134, 0.4153, 0.5183], ["O", 0.1204, 0.6205, 0.8981], ["Al", 0.9561, 0.4995, 0.6884], ["O", 0.7114, 0.2267, 0.6903], ["Al", 0.4712, 0.8748, 0.9206], ["Al", 0.7165, 0.6551, 0.5487], ["O", 0.2191, 0.5554, 0.7292], ["O", 0.0879, 0.6112, 0.9811], ["O", 0.7339, 0.25, 0.837]]}, "definitions": "The barrier for holes is the channel's valence edge less the insulator's, and that for electrons is the insulator's conduction edge less the channel's. By our own rule, the glass's valence edge passes over one filled level for every 20 anions, which in oxides usually puts it 0.2 to 0.7 eV under the highest, and with nitrogen can put it further. Its conduction edge passes over up to as many empty levels that are spread over fewer than ten atoms.", "run_times": ["r²SCAN and HSE06 on the channel's crystal in our DFT code (8 atoms): 64 s on 16 vCPUs (AMD EPYC).", "melt, quench and vibrations of the glass with PET-MAD, 6 runs (120 atoms): 1,468 to 2,858 s each on 4 vCPUs (AMD EPYC, Intel Xeon).", "r²SCAN relaxation of the glass in our DFT code, 6 runs (120 atoms): 139 to 681 s each on 16 vCPUs (AMD EPYC).", "levels of the glass in our DFT code, once with HSE06 and twice with dielectric-dependent PBE0, 6 runs (120 atoms): 236 to 462 s each on 16 vCPUs (AMD EPYC, Intel Xeon).", "melt and quench of the insulator on the channel with PET-MAD, 10 runs (275 atoms): 734 to 2,001 s each on 16 vCPUs (AMD EPYC, Intel Xeon).", "r²SCAN relaxation of the stack in our DFT code, 10 runs (275 atoms): 296 to 465 s each on 16 vCPUs (AMD EPYC, Intel Xeon)."]}